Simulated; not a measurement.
{"series": "On surfaces of HfF₄, a metal atom takes 1 Me₂amd in exchange for the surface's halide", "what_changes": "the face or the site", "about": "These values are gathered from the members' own records, and the series may have further members that aren't given here. A pair of members is compared in the methods that have both. The methods disagree on it if two put it in opposite orders, each by more than any stated margin, and it's otherwise too close to tell if one is within that margin. Signs are counted likewise. A percentage is null where the mean size is within the margin. Agreement between methods doesn't show that they're right.", "quantities": [{"quantity": "the energy to take up the last ligand from its acid, in eV", "methods_and_checks": ["A model of a step in thermal atomic layer etching. Materials and reagents are varied systematically, so this pair needn't be a known or workable etch. Each value is the energy of its equation's right side less the left, so a large positive one is a very unfavourable step. What isn't in square brackets is a gas. Each gas is the one written molecule, though some would condense or form dimers, as those of Al and Ga do strongly. Plane-wave PAW DFT, with no zero-point terms. Learned potentials proposed the structures, r²SCAN+rVV10 converged them, and any other method is a single point on those. RPBE has no dispersion term, so can put a state that dispersion binds, as it does a large adsorbed molecule, far too high. This sort missed our check against the temperatures at which chlorosilanes and TiCl₄ begin to etch fluoride powders, which tests only an order. Over 17 cases, the energy of an atom's whole removal from one flat face in r²SCAN+rVV10 put 28 of 38 like pairs (74%) in the measured order, where the mark was 75% and chance gives 50%. Those cases rest on seven slabs, and no other ligand or sort of surface was tested. With two or more ligands on the atom, one search alone can miss a far lower form. "], "members": [{"member": "HfF₄(-111)", "note": "[surface] + H(Me₂amd) → [Hf with 1 Me₂amd] + HF. Me₂amd is N,N'-dimethylacetamidinate. This slab ends otherwise than ZrF₄'s of the same face, with two terminal F on the site for one, so their difference isn't the element's.", "r²SCAN+rVV10": -0.58, "HSE06-D3(BJ)": -0.64, "rev-vdW-DF2": -0.45, "RPBE": 0.35, "ωB97M-V": -0.63}, {"member": "HfF₄(100)", "note": "[surface] + H(Me₂amd) → [Hf with 1 Me₂amd] + HF. Me₂amd is N,N'-dimethylacetamidinate.", "r²SCAN+rVV10": -0.48, "HSE06-D3(BJ)": -0.52, "rev-vdW-DF2": -0.31, "RPBE": 0.61, "ωB97M-V": -0.57}, {"member": "HfF₄(100) with one added HfF₄ unit", "note": "[surface] + H(Me₂amd) → [Hf with 1 Me₂amd] + HF. It starts from a rebuilt surface, 0.09 eV below the prepared one in r²SCAN+rVV10, in which the Hf atom has 6 F as neighbours. HSE06-D3(BJ), rev-vdW-DF2 and above all RPBE put the prepared surface below the rebuilt one, which shifts their values wherever only one side is rebuilt. Me₂amd is N,N'-dimethylacetamidinate.", "r²SCAN+rVV10": -0.51, "ωB97M-V": -0.57}, {"member": "amorphous HfF₄", "note": "[surface] + H(Me₂amd) → [Hf with 1 Me₂amd] + HF. Me₂amd is N,N'-dimethylacetamidinate. Its own record lists a doubt.", "r²SCAN+rVV10": -0.55, "rev-vdW-DF2": -0.42, "RPBE": 0.34, "ωB97M-V": -0.59}]}, {"quantity": "the energy for the atom to leave with its ligands, in eV", "methods_and_checks": ["A model of a step in thermal atomic layer etching. Materials and reagents are varied systematically, so this pair needn't be a known or workable etch. Each value is the energy of its equation's right side less the left, so a large positive one is a very unfavourable step. What isn't in square brackets is a gas. Each gas is the one written molecule, though some would condense or form dimers, as those of Al and Ga do strongly. Plane-wave PAW DFT, with no zero-point terms. Learned potentials proposed the structures, r²SCAN+rVV10 converged them, and any other method is a single point on those. RPBE has no dispersion term, so can put a state that dispersion binds, as it does a large adsorbed molecule, far too high. This sort missed our check against the temperatures at which chlorosilanes and TiCl₄ begin to etch fluoride powders, which tests only an order. Over 17 cases, the energy of an atom's whole removal from one flat face in r²SCAN+rVV10 put 28 of 38 like pairs (74%) in the measured order, where the mark was 75% and chance gives 50%. Those cases rest on seven slabs, and no other ligand or sort of surface was tested. With two or more ligands on the atom, one search alone can miss a far lower form. "], "members": [{"member": "HfF₄(-111)", "note": "[Hf with 1 Me₂amd] → [vacancy] + HfF₃(Me₂amd). This slab ends otherwise than ZrF₄'s of the same face, with two terminal F on the site for one, so their difference isn't the element's.", "r²SCAN+rVV10": 3.74, "HSE06-D3(BJ)": 3.57, "rev-vdW-DF2": 3.04, "RPBE": 1.27, "ωB97M-V": 3.73}, {"member": "HfF₄(100)", "note": "[Hf with 1 Me₂amd] → [vacancy] + HfF₃(Me₂amd).", "r²SCAN+rVV10": 4.33, "HSE06-D3(BJ)": 3.88, "rev-vdW-DF2": 3.24, "RPBE": 0.65, "ωB97M-V": 4.4}, {"member": "HfF₄(100) with one added HfF₄ unit", "note": "[Hf with 1 Me₂amd] → [vacancy] + HfF₃(Me₂amd). It starts from a rebuilt surface, 0.09 eV below the prepared one in r²SCAN+rVV10, in which the Hf atom has 6 F as neighbours. HSE06-D3(BJ), rev-vdW-DF2 and above all RPBE put the prepared surface below the rebuilt one, which shifts their values wherever only one side is rebuilt.", "r²SCAN+rVV10": 2.92, "HSE06-D3(BJ)": 2.51, "rev-vdW-DF2": 2.13, "RPBE": 0.1, "ωB97M-V": 2.98}, {"member": "amorphous HfF₄", "note": "[Hf with 1 Me₂amd] → [vacancy] + HfF₃(Me₂amd). Its own record lists a doubt.", "r²SCAN+rVV10": 3.74, "HSE06-D3(BJ)": 3.47, "rev-vdW-DF2": 2.89, "ωB97M-V": 3.79}]}, {"quantity": "the energy of the whole removal from this site, in eV", "methods_and_checks": ["A model of a step in thermal atomic layer etching. Materials and reagents are varied systematically, so this pair needn't be a known or workable etch. Each value is the energy of its equation's right side less the left, so a large positive one is a very unfavourable step. What isn't in square brackets is a gas. Each gas is the one written molecule, though some would condense or form dimers, as those of Al and Ga do strongly. Plane-wave PAW DFT, with no zero-point terms. Learned potentials proposed the structures, r²SCAN+rVV10 converged them, and any other method is a single point on those. RPBE has no dispersion term, so can put a state that dispersion binds, as it does a large adsorbed molecule, far too high. This sort missed our check against the temperatures at which chlorosilanes and TiCl₄ begin to etch fluoride powders, which tests only an order. Over 17 cases, the energy of an atom's whole removal from one flat face in r²SCAN+rVV10 put 28 of 38 like pairs (74%) in the measured order, where the mark was 75% and chance gives 50%. Those cases rest on seven slabs, and no other ligand or sort of surface was tested. With two or more ligands on the atom, one search alone can miss a far lower form. "], "members": [{"member": "HfF₄(-111)", "note": "[surface] + H(Me₂amd) → [vacancy] + HfF₃(Me₂amd) + HF. This slab ends otherwise than ZrF₄'s of the same face, with two terminal F on the site for one, so their difference isn't the element's.", "r²SCAN+rVV10": 3.15, "HSE06-D3(BJ)": 2.93, "rev-vdW-DF2": 2.59, "RPBE": 1.62, "ωB97M-V": 3.1}, {"member": "HfF₄(100)", "note": "[surface] + H(Me₂amd) → [vacancy] + HfF₃(Me₂amd) + HF.", "r²SCAN+rVV10": 3.84, "HSE06-D3(BJ)": 3.36, "rev-vdW-DF2": 2.93, "RPBE": 1.26, "ωB97M-V": 3.83}, {"member": "HfF₄(100) with one added HfF₄ unit", "note": "[surface] + H(Me₂amd) → [vacancy] + HfF₃(Me₂amd) + HF. It starts from a rebuilt surface, 0.09 eV below the prepared one in r²SCAN+rVV10, in which the Hf atom has 6 F as neighbours. HSE06-D3(BJ), rev-vdW-DF2 and above all RPBE put the prepared surface below the rebuilt one, which shifts their values wherever only one side is rebuilt.", "r²SCAN+rVV10": 2.41, "HSE06-D3(BJ)": 1.74, "rev-vdW-DF2": 1.51, "ωB97M-V": 2.41}, {"member": "amorphous HfF₄", "note": "[surface] + H(Me₂amd) → [vacancy] + HfF₃(Me₂amd) + HF. Its own record lists a doubt.", "r²SCAN+rVV10": 3.19, "HSE06-D3(BJ)": 2.86, "rev-vdW-DF2": 2.47, "RPBE": 1.17, "ωB97M-V": 3.2}]}]}